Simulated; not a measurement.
{"series": "ZnO with 4 X on cation sites and 2 cation vacancies, in a cell of 48 formula units, stress-free", "what_changes": "the element X", "about": "These values are gathered from the members' own records, and the series may have further members that aren't given here. A pair of members is compared in the methods that have both. The methods disagree on it if two put it in opposite orders, each by more than any stated margin, and it's otherwise too close to tell if one is within that margin. Signs are counted likewise. A percentage is null where the mean size is within the margin. Agreement between methods doesn't show that they're right.", "quantities": [{"quantity": "the rock salt phase's energy over the wurtzite phase's, in meV per formula unit", "methods_and_checks": ["DFT, from structures that the learned potential PET-MAD proposed. Each semilocal functional has its own relaxations, and any other method is a single point on those of r²SCAN+rVV10. Rock salt's cations are always quasi-random. The nearest checks against measurements follow, for r²SCAN+rVV10. The dopant's share past which rock salt is lower than wurtzite, against where it first appears in films: 33% off on 4 values (mark 25%). This missed our marks. It's 49% against 35 to 40% in AlScN, 37% against 58% in ZnMgO, and 19% against 30% in AlCrN."], "members": [{"member": "Al", "r²SCAN+rVV10": 99.8, "r²SCAN": 150.6, "PBEsol": 156.6, "LDA": 142.9, "HSE06": 201.0}, {"member": "Ga", "r²SCAN+rVV10": 101.9, "r²SCAN": 154.5, "PBEsol": 168.0, "LDA": 154.8, "HSE06": 211.0}, {"member": "In", "r²SCAN+rVV10": 75.5, "r²SCAN": 127.1, "PBEsol": 145.4, "LDA": 132.1, "HSE06": 183.5}, {"member": "Sc", "r²SCAN+rVV10": 56.7, "r²SCAN": 108.5, "PBEsol": 125.5, "LDA": 109.2, "HSE06": 161.4}, {"member": "Y", "r²SCAN+rVV10": 80.8, "r²SCAN": 127.1, "PBEsol": 137.4, "LDA": 127.5, "HSE06": 171.4}, {"member": "La", "r²SCAN+rVV10": 127.4, "r²SCAN": 169.9, "PBEsol": 174.3, "LDA": 168.7, "HSE06": 215.1}], "agreement": {"margin": 2.0, "all methods": {"on_each_member's_sign": {"agree": 6, "disagree": 0}, "on_each_pair's_order": {"agree": 14, "disagree": 1}}, "r²SCAN against r²SCAN+rVV10": {"on_each_member's_sign": {"agree": 6, "disagree": 0}, "on_each_pair's_order": {"agree": 14, "disagree": 0, "too_close_to_tell": 1}, "mean_difference": 49.3, "mean_absolute_difference_as_percent_of_the_mean_size": 54.5, "mean_absolute_difference_in_changes_between_members_as_percent_of_their_mean_size": 15.0}, "PBEsol against r²SCAN+rVV10": {"on_each_member's_sign": {"agree": 6, "disagree": 0}, "on_each_pair's_order": {"agree": 14, "disagree": 1}, "mean_difference": 60.9, "mean_absolute_difference_as_percent_of_the_mean_size": 67.3, "mean_absolute_difference_in_changes_between_members_as_percent_of_their_mean_size": 35.6}, "LDA against r²SCAN+rVV10": {"on_each_member's_sign": {"agree": 6, "disagree": 0}, "on_each_pair's_order": {"agree": 14, "disagree": 1}, "mean_difference": 48.9, "mean_absolute_difference_as_percent_of_the_mean_size": 54.1, "mean_absolute_difference_in_changes_between_members_as_percent_of_their_mean_size": 24.7}, "HSE06 against r²SCAN+rVV10": {"on_each_member's_sign": {"agree": 6, "disagree": 0}, "on_each_pair's_order": {"agree": 14, "disagree": 1}, "mean_difference": 100.0, "mean_absolute_difference_as_percent_of_the_mean_size": 110.9, "mean_absolute_difference_in_changes_between_members_as_percent_of_their_mean_size": 36.0}}}, {"quantity": "the wurtzite phase's gap, in eV", "methods_and_checks": ["DFT, from structures that the learned potential PET-MAD proposed. Each semilocal functional has its own relaxations, and any other method is a single point on those of r²SCAN+rVV10. The gap counts a defect's level. The nearest checks against measurements follow. The HSE06 gap, against AlScN, AlBN, AlYN and ZnMgO films: 12% off on 13 values (mark 10%); the changes are 39% off; 7 of 8 go the right way. This missed our marks."], "members": [{"member": "Al", "r²SCAN+rVV10": 1.21, "r²SCAN": 1.24, "PBEsol": 0.71, "LDA": 0.81, "HSE06": 2.48}, {"member": "Ga", "r²SCAN+rVV10": 1.05, "r²SCAN": 1.07, "PBEsol": 0.56, "LDA": 0.64, "HSE06": 2.32}, {"member": "In", "r²SCAN+rVV10": 1.06, "r²SCAN": 1.08, "PBEsol": 0.56, "LDA": 0.64, "HSE06": 2.34}, {"member": "Sc", "r²SCAN+rVV10": 1.57, "r²SCAN": 1.58, "PBEsol": 1.06, "LDA": 1.17, "HSE06": 2.87}, {"member": "Y", "r²SCAN+rVV10": 1.4, "r²SCAN": 1.43, "PBEsol": 0.91, "LDA": 1.0, "HSE06": 2.65}, {"member": "La", "r²SCAN+rVV10": 1.6, "r²SCAN": 1.63, "PBEsol": 1.12, "LDA": 1.21, "HSE06": 2.88}], "agreement": {"margin": 0.03, "all methods": {"on_each_member's_sign": {"agree": 6, "disagree": 0}, "on_each_pair's_order": {"agree": 13, "disagree": 0, "too_close_to_tell": 2}}, "r²SCAN against r²SCAN+rVV10": {"on_each_member's_sign": {"agree": 6, "disagree": 0}, "on_each_pair's_order": {"agree": 13, "disagree": 0, "too_close_to_tell": 2}, "mean_difference": 0.0233, "mean_absolute_difference_as_percent_of_the_mean_size": 1.8, "mean_absolute_difference_in_changes_between_members_as_percent_of_their_mean_size": 3.1}, "PBEsol against r²SCAN+rVV10": {"on_each_member's_sign": {"agree": 6, "disagree": 0}, "on_each_pair's_order": {"agree": 13, "disagree": 0, "too_close_to_tell": 2}, "mean_difference": -0.495, "mean_absolute_difference_as_percent_of_the_mean_size": 37.6, "mean_absolute_difference_in_changes_between_members_as_percent_of_their_mean_size": 4.3}, "LDA against r²SCAN+rVV10": {"on_each_member's_sign": {"agree": 6, "disagree": 0}, "on_each_pair's_order": {"agree": 13, "disagree": 0, "too_close_to_tell": 2}, "mean_difference": -0.403, "mean_absolute_difference_as_percent_of_the_mean_size": 30.7, "mean_absolute_difference_in_changes_between_members_as_percent_of_their_mean_size": 4.0}, "HSE06 against r²SCAN+rVV10": {"on_each_member's_sign": {"agree": 6, "disagree": 0}, "on_each_pair's_order": {"agree": 13, "disagree": 0, "too_close_to_tell": 2}, "mean_difference": 1.27, "mean_absolute_difference_as_percent_of_the_mean_size": 97.0, "mean_absolute_difference_in_changes_between_members_as_percent_of_their_mean_size": 6.5}}}, {"quantity": "the barrier to uniform reversal by the layered hexagonal structure, in meV per formula unit", "methods_and_checks": ["DFT, from structures that the learned potential PET-MAD proposed. Each semilocal functional has its own relaxations, and any other method is a single point on those of r²SCAN+rVV10. A barrier is its top over the starting state, so it leaves out the larger climb from any lower structure on the way. Barriers have no measured values. The nearest checks against measurements follow, for r²SCAN+rVV10. The steepest slope of a uniform reversal's energy against its polarisation, in stress-free cells, against alloy films' coercive fields: 4.0 times as large on 9 values (mark 50%). This missed our marks. In clamped AlScN it's 6 times. Films switch by nuclei and moving walls. That slope's relative changes, against those of coercive fields: the changes are 39% off; 12 of 14 go the right way. This met our marks."], "members": [{"member": "Al", "r²SCAN+rVV10": 82.5, "r²SCAN": 93.3, "PBEsol": 91.5, "LDA": 90.5, "HSE06": 103.7}, {"member": "Ga", "r²SCAN+rVV10": 81.3, "r²SCAN": 92.7, "PBEsol": 94.0, "LDA": 93.5, "HSE06": 105.1}, {"member": "In", "r²SCAN+rVV10": 67.4, "r²SCAN": 76.9, "PBEsol": 80.6, "LDA": 81.6, "HSE06": 87.4}, {"member": "Sc", "r²SCAN+rVV10": 54.1, "r²SCAN": 63.8, "PBEsol": 66.4, "LDA": 65.8, "HSE06": 73.2}, {"member": "Y", "r²SCAN+rVV10": 110.6, "r²SCAN": 117.5, "PBEsol": 115.9, "LDA": 119.7, "HSE06": 122.6}, {"member": "La", "r²SCAN+rVV10": 120.7, "r²SCAN": 126.7, "PBEsol": 123.2, "LDA": 130.0, "HSE06": 131.9}], "agreement": {"margin": 2.0, "all methods": {"on_each_member's_sign": {"agree": 6, "disagree": 0}, "on_each_pair's_order": {"agree": 14, "disagree": 0, "too_close_to_tell": 1}}, "r²SCAN against r²SCAN+rVV10": {"on_each_member's_sign": {"agree": 6, "disagree": 0}, "on_each_pair's_order": {"agree": 14, "disagree": 0, "too_close_to_tell": 1}, "mean_difference": 9.05, "mean_absolute_difference_as_percent_of_the_mean_size": 10.5, "mean_absolute_difference_in_changes_between_members_as_percent_of_their_mean_size": 8.4}, "PBEsol against r²SCAN+rVV10": {"on_each_member's_sign": {"agree": 6, "disagree": 0}, "on_each_pair's_order": {"agree": 14, "disagree": 0, "too_close_to_tell": 1}, "mean_difference": 9.17, "mean_absolute_difference_as_percent_of_the_mean_size": 10.6, "mean_absolute_difference_in_changes_between_members_as_percent_of_their_mean_size": 17.0}, "LDA against r²SCAN+rVV10": {"on_each_member's_sign": {"agree": 6, "disagree": 0}, "on_each_pair's_order": {"agree": 14, "disagree": 0, "too_close_to_tell": 1}, "mean_difference": 10.8, "mean_absolute_difference_as_percent_of_the_mean_size": 12.5, "mean_absolute_difference_in_changes_between_members_as_percent_of_their_mean_size": 9.2}, "HSE06 against r²SCAN+rVV10": {"on_each_member's_sign": {"agree": 6, "disagree": 0}, "on_each_pair's_order": {"agree": 14, "disagree": 0, "too_close_to_tell": 1}, "mean_difference": 17.9, "mean_absolute_difference_as_percent_of_the_mean_size": 20.8, "mean_absolute_difference_in_changes_between_members_as_percent_of_their_mean_size": 19.7}}}, {"quantity": "the barrier on the lowest free path found, in meV per formula unit", "methods_and_checks": ["DFT, from structures that the learned potential PET-MAD proposed. Each semilocal functional has its own relaxations, and any other method is a single point on those of r²SCAN+rVV10. A barrier is its top over the starting state, so it leaves out the larger climb from any lower structure on the way. On a free path the rows of atoms needn't reverse in step, so its barrier depends on the cell's size. The main method is r²SCAN+rVV10. The other methods have only the saddle that is highest in the main one. Barriers have no measured values. The nearest checks against measurements follow, for r²SCAN+rVV10. The steepest slope of a uniform reversal's energy against its polarisation, in stress-free cells, against alloy films' coercive fields: 4.0 times as large on 9 values (mark 50%). This missed our marks. In clamped AlScN it's 6 times. Films switch by nuclei and moving walls. That slope's relative changes, against those of coercive fields: the changes are 39% off; 12 of 14 go the right way. This met our marks."], "members": [{"member": "Al", "r²SCAN+rVV10": 48.0, "r²SCAN": 44.3, "PBEsol": 43.3, "LDA": 49.1, "HSE06": 39.5}, {"member": "Ga", "r²SCAN+rVV10": 49.3, "r²SCAN": 45.6, "PBEsol": 44.3, "LDA": 50.2, "HSE06": 40.7}, {"member": "In", "r²SCAN+rVV10": 46.6, "r²SCAN": 42.1, "PBEsol": 40.3, "LDA": 46.7, "HSE06": 36.1}, {"member": "Sc", "r²SCAN+rVV10": 44.5, "r²SCAN": 39.9, "PBEsol": 38.0, "LDA": 44.9, "HSE06": 34.6}, {"member": "Y", "r²SCAN+rVV10": 60.7, "r²SCAN": 54.8, "PBEsol": 52.2, "LDA": 59.2, "HSE06": 46.6}, {"member": "La", "r²SCAN+rVV10": 60.3, "r²SCAN": 55.2, "PBEsol": 54.1, "LDA": 61.1, "HSE06": 51.2}], "agreement": {"margin": 2.0, "all methods": {"on_each_member's_sign": {"agree": 6, "disagree": 0}, "on_each_pair's_order": {"agree": 11, "disagree": 0, "too_close_to_tell": 4}}, "r²SCAN against r²SCAN+rVV10": {"on_each_member's_sign": {"agree": 6, "disagree": 0}, "on_each_pair's_order": {"agree": 12, "disagree": 0, "too_close_to_tell": 3}, "mean_difference": -4.58, "mean_absolute_difference_as_percent_of_the_mean_size": 8.9, "mean_absolute_difference_in_changes_between_members_as_percent_of_their_mean_size": 12.4}, "PBEsol against r²SCAN+rVV10": {"on_each_member's_sign": {"agree": 6, "disagree": 0}, "on_each_pair's_order": {"agree": 12, "disagree": 0, "too_close_to_tell": 3}, "mean_difference": -6.2, "mean_absolute_difference_as_percent_of_the_mean_size": 12.0, "mean_absolute_difference_in_changes_between_members_as_percent_of_their_mean_size": 19.1}, "LDA against r²SCAN+rVV10": {"on_each_member's_sign": {"agree": 6, "disagree": 0}, "on_each_pair's_order": {"agree": 11, "disagree": 0, "too_close_to_tell": 4}, "mean_difference": 0.3, "mean_absolute_difference_as_percent_of_the_mean_size": 1.6, "mean_absolute_difference_in_changes_between_members_as_percent_of_their_mean_size": 12.8}, "HSE06 against r²SCAN+rVV10": {"on_each_member's_sign": {"agree": 6, "disagree": 0}, "on_each_pair's_order": {"agree": 11, "disagree": 0, "too_close_to_tell": 4}, "mean_difference": -10.1, "mean_absolute_difference_as_percent_of_the_mean_size": 19.6, "mean_absolute_difference_in_changes_between_members_as_percent_of_their_mean_size": 28.0}}}, {"quantity": "the polarisation that reverses by the layered hexagonal structure, in μC/cm²", "methods_and_checks": ["DFT, from structures that the learned potential PET-MAD proposed. Each semilocal functional has its own relaxations, and any other method is a single point on those of r²SCAN+rVV10. The nearest checks against measurements follow, for r²SCAN+rVV10. The polarisation, against the remanent one of AlScN, AlBN, AlYN, AlGdN, GaScN and ZnMgO films: 7% off on 15 values (mark 10%); the changes are 37% off; 6 of 6 go the right way. This met our marks."], "members": [{"member": "Al", "r²SCAN+rVV10": 85.1, "r²SCAN": 84.6, "PBEsol": 85.3, "LDA": 87.8}, {"member": "Ga", "r²SCAN+rVV10": 84.3, "r²SCAN": 83.8, "PBEsol": 84.5, "LDA": 87.1}, {"member": "In", "r²SCAN+rVV10": 77.2, "r²SCAN": 77.5, "PBEsol": 78.6, "LDA": 80.4}, {"member": "Sc", "r²SCAN+rVV10": 75.6, "r²SCAN": 76.0, "PBEsol": 77.5, "LDA": 79.0}, {"member": "Y", "r²SCAN+rVV10": 85.9, "r²SCAN": 84.8, "PBEsol": 85.5, "LDA": 88.2}, {"member": "La", "r²SCAN+rVV10": 87.5, "r²SCAN": 87.0, "PBEsol": 88.1, "LDA": 90.3}], "agreement": {"margin": 0.3, "all methods": {"on_each_member's_sign": {"agree": 6, "disagree": 0}, "on_each_pair's_order": {"agree": 14, "disagree": 0, "too_close_to_tell": 1}}, "r²SCAN against r²SCAN+rVV10": {"on_each_member's_sign": {"agree": 6, "disagree": 0}, "on_each_pair's_order": {"agree": 14, "disagree": 0, "too_close_to_tell": 1}, "mean_difference": -0.317, "mean_absolute_difference_as_percent_of_the_mean_size": 0.7, "mean_absolute_difference_in_changes_between_members_as_percent_of_their_mean_size": 11.5}, "PBEsol against r²SCAN+rVV10": {"on_each_member's_sign": {"agree": 6, "disagree": 0}, "on_each_pair's_order": {"agree": 14, "disagree": 0, "too_close_to_tell": 1}, "mean_difference": 0.65, "mean_absolute_difference_as_percent_of_the_mean_size": 0.9, "mean_absolute_difference_in_changes_between_members_as_percent_of_their_mean_size": 17.9}, "LDA against r²SCAN+rVV10": {"on_each_member's_sign": {"agree": 6, "disagree": 0}, "on_each_pair's_order": {"agree": 15, "disagree": 0}, "mean_difference": 2.87, "mean_absolute_difference_as_percent_of_the_mean_size": 3.5, "mean_absolute_difference_in_changes_between_members_as_percent_of_their_mean_size": 8.1}}}]}